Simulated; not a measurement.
{"formula": "Ba2Cd2O2TeS", "space_group": "P3m1", "property": "band gap", "method": {"name": "HSE06, without phonons or spin–orbit coupling, but for the values that name the coupling", "program": "dft", "known_error": "In our tests on 150 semiconductors to which it gave 1 to 4 eV, HSE06 missed the measured gap by 0.3 eV on average, and was up to about 1 eV too narrow in ionic ones."}, "notes": ["The change that spin–orbit coupling makes to the gap is from HSE06 made self-consistent with it.", "In our tests on 16 gaps under 4 eV, HSE06 with the coupling was 0.2 eV narrower than measured on average, and it can be 1 eV narrower in an ionic crystal."], "values": {"band_gap_eV": 1.53, "gap_type": "direct", "valence_top_at": "Γ", "conduction_bottom_at": "Γ", "least_direct_gap_eV": 1.53, "band_gap_with_spin_orbit_eV": 1.23, "least_direct_gap_with_spin_orbit_eV": 1.23}, "structure": {"cell": {"a": 4.328, "c": 12.614}, "sites": [["Ba", "1a", 0, 0, 0], ["Ba", "1b", "1/3", "2/3", 0.4692], ["Cd", "1c", "2/3", "1/3", 0.2499], ["Cd", "1c", "2/3", "1/3", 0.7817], ["O", "1c", "2/3", "1/3", 0.418], ["O", "1c", "2/3", "1/3", 0.9499], ["Te", "1a", 0, 0, 0.6834], ["S", "1b", "1/3", "2/3", 0.1865]], "relaxed_in": "r²SCAN+rVV10", "starting_structure": "a calculated one from the Open Quantum Materials Database"}, "ground_state": {"method": "r²SCAN+rVV10", "program": "dft", "energy_above_hull_meV_per_atom": 11, "band_gap_eV": 1.06, "band_gap_with_spin_orbit_eV": 0.79, "magnetic_order": "none"}, "run_times": {"this_property": ["HSE06 single point with band energies (8 atoms, 144 k-points, bands at 1 k-point): 21 s on 16 vCPUs (AMD EPYC).", "HSE06 single point (8 atoms, 36 k-points): 8 s on 16 vCPUs (AMD EPYC).", "HSE06+SOC single point (8 atoms, 36 k-points): 1.9 min on 16 vCPUs (Intel Xeon).", "Together these used 39 vCPU-minutes."]}}